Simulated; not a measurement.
{"material": "amorphous Hf₄₂Te₅₈ oxide", "nominal_atomic_percent": {"Hf": 14.0, "O": 66.67, "Te": 19.33}, "how_its_cells_were_made": "The learned potential PET-MAD-S 1.6 cooled 6 melts of about 100 atoms (starting temperature 4000 to 4400 K) at 87 to 97 K/ps, with its pressure corrected to DFT's, to 45% of their starting temperature, and then to 300 K in a few ps. VASP, in r²SCAN+rVV10 without spin, then relaxed each glass's atoms and volume at 0 K. Springs kept the hot anions from pairing. So fast a quench leaves more disorder than a real glass has, and the composition may really crystallise or unmix.", "cell": "Number 6 of 6. One cell's values scatter about the glass's.", "atoms_in_the_cell": {"Hf": 14, "O": 68, "Te": 20}, "structure": {"method": "A learned potential's quench, last relaxed in r²SCAN+rVV10 by our DFT code.", "cubic_cell_side_angstrom": 11.603, "positions_angstrom": {"Hf": [[4.87, 8.48, 6.37], [2.59, 4.99, 2.01], [10.36, 11.48, 6.71], [0.48, 1.82, 0.93], [2.49, 7.71, 0.15], [4.01, 1.72, 0.8], [10.4, 2.9, 8.17], [5.15, 4.66, 0.15], [11.3, 7.34, 2.48], [4.73, 11.36, 7.95], [8.36, 5.94, 0.76], [4.19, 3.33, 8.89], [0.21, 9.76, 11.6], [11.55, 3.23, 4.73]], "O": [[7.96, 8.08, 1.3], [3.86, 1.38, 9.0], [6.93, 8.06, 6.4], [6.1, 6.28, 0.98], [5.35, 10.45, 6.17], [7.36, 1.37, 4.73], [10.63, 1.3, 5.1], [4.18, 8.23, 1.37], [4.98, 9.19, 8.31], [0.31, 10.2, 7.15], [11.51, 2.94, 10.21], [9.32, 4.06, 0.64], [6.65, 3.52, 1.24], [8.85, 1.4, 7.32], [0.52, 11.45, 1.39], [10.27, 3.56, 6.34], [10.23, 10.45, 4.89], [6.15, 9.88, 2.16], [4.65, 6.73, 7.47], [0.01, 2.16, 2.89], [0.7, 7.95, 10.94], [0.57, 5.01, 5.95], [7.65, 9.6, 4.26], [4.91, 5.29, 9.69], [8.65, 6.77, 10.44], [8.78, 3.66, 9.07], [5.98, 1.18, 7.13], [3.68, 11.31, 3.91], [10.38, 4.58, 3.68], [0.96, 11.33, 4.0], [6.22, 3.41, 8.48], [2.19, 9.67, 0.44], [0.87, 7.27, 4.27], [5.49, 1.35, 2.34], [3.28, 0.57, 6.6], [10.18, 6.38, 1.25], [2.77, 10.74, 8.77], [9.73, 7.22, 3.91], [1.0, 7.13, 7.09], [4.7, 2.87, 10.89], [8.73, 10.26, 7.07], [10.17, 1.46, 0.5], [10.44, 7.68, 8.5], [0.54, 11.16, 10.14], [7.53, 10.73, 0.15], [3.41, 5.74, 0.29], [3.28, 7.66, 9.83], [4.78, 8.84, 4.32], [11.34, 4.87, 8.52], [7.85, 5.46, 2.79], [1.47, 6.68, 1.68], [9.91, 9.41, 10.73], [1.3, 3.79, 0.75], [7.14, 4.72, 10.86], [11.27, 1.18, 7.93], [4.04, 3.61, 1.68], [2.5, 1.2, 2.11], [2.2, 1.37, 11.21], [2.34, 3.96, 9.53], [2.83, 8.94, 6.6], [1.73, 4.61, 3.85], [6.02, 11.33, 9.59], [11.12, 9.14, 1.87], [1.55, 2.37, 5.57], [4.02, 6.07, 3.1], [4.63, 11.5, 0.33], [3.74, 3.4, 6.9], [8.27, 1.92, 2.3]], "Te": [[1.78, 0.78, 9.37], [8.54, 8.88, 5.75], [5.47, 10.67, 4.17], [1.95, 6.1, 5.17], [8.02, 9.82, 1.88], [3.38, 2.08, 5.58], [2.2, 10.93, 2.55], [6.62, 2.68, 2.98], [7.36, 2.18, 6.43], [0.87, 4.54, 10.51], [9.0, 8.37, 9.53], [10.99, 6.17, 7.2], [5.35, 7.32, 2.48], [7.32, 4.83, 9.0], [1.6, 9.14, 8.0], [8.52, 2.41, 0.39], [5.76, 10.29, 11.11], [10.75, 0.16, 3.55], [4.99, 7.31, 9.22], [8.94, 5.57, 4.28]]}}, "density": {"method": "The volume that VASP's r²SCAN+rVV10 gave after the learned potential's quench.", "known_error": "It was 4% from the measured density (root mean square) in 45 oxide glasses and dense films.", "g_per_cm3": 6.53}, "thermal_conductivity": {"method": "Calculated by the harmonic theory of Allen and Feldman, in r²SCAN+rVV10 without spin, by our plane-wave PAW DFT code. That relaxed the cell's atoms again at its volume, to 0.003 eV/Å, and found its force constants by perturbation theory, at 500 eV and Γ. They were interpolated to 4×4×4 wavevectors, with the long-ranged forces of the Born charges. A mode's diffusivity sums its couplings to the others by the heat flux, and we gave that sum's delta function a Gaussian's standard deviation of 0.94 meV, which is four spacings of the lower half of the modes. The modes have Bose–Einstein statistics, and the structure is frozen at every temperature. Anharmonicity, the long free paths of sound waves, any electrons' heat and a film's interfaces are left out.", "known_error": "It usually reads low, and it failed its check on films. For about 55 bulk oxide glasses at room temperature, it gave a median 0.8 of the measured value, and 0.65 to 1.1 for eight in ten. About a quarter of those were measured as diffusivities, which we multiplied by our own heat capacities. For 19 oxide and nitride films the median was 0.8 too, but that range was 0.5 to 1.6, and it predicted the changes between one laboratory's films no better than assuming none. In–Zn and In–Ga–Zn oxides read 0.45 to 0.75, and no oxide of Hf or Zr could be checked. Other temperatures are nearly unchecked, and the cold values can be much lower still, as Si₃N₄'s was at 100 K.", "at_300_k_w_per_m_k": 0.52, "along_x_y_and_z_at_300_k_w_per_m_k": [0.525, 0.498, 0.537], "by_temperature_w_per_m_k": {"100 K": 0.288, "150 K": 0.375, "200 K": 0.438, "250 K": 0.485, "300 K": 0.52, "400 K": 0.564, "500 K": 0.59, "600 K": 0.606}}, "dielectric_response": {"method": "Perturbation theory in r²SCAN+rVV10 by our DFT code, on a shifted 2×2×2 mesh, with the ions' part from the harmonic modes at Γ. One soft mode can dominate that part in a cell.", "known_error": "These weren't themselves checked against measurements. In 356 oxide cells both constants were a median 2% above those of a method in VASP, whose static constant erred by about 25% against measured oxides. That one was 1.6 to 1.8 times too high for five of nine films with much La or Zr, and only 0.4 to 0.6 of the four highest measured constants, those of Nb₂O₅, SrTa₂O₆, LaLuO₃ and a bismuth borate.", "electronic_dielectric_constant": 4.18, "static_dielectric_constant": 17.4, "mean_born_charges_e": {"Hf": 5.24, "O": -2.25, "Te": 3.97}}, "run_times": ["r²SCAN+rVV10 relaxation, perturbation theory with a field and Allen–Feldman sums in our DFT code (102 atoms): 892 s on 16 vCPUs (AMD EPYC)."]}